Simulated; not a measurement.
{"formula": "La12MgCo6", "space_group": "Im-3", "property": "plasma frequency and Fermi velocity", "method": {"name": "r²SCAN", "program": "The DFT code and BoltzTraP2 26.3.1", "known_error": "In our tests on 28 metals, its plasma frequencies missed the measured ones by 13% in the median and were mostly too high, most of all in the magnets Fe and FeSn, at 1.7 and 2.6 times the measured."}, "notes": ["BoltzTraP2 interpolated the bands from 9335 irreducible k-points. The sums over the Fermi surface are at 300 K, without spin–orbit coupling, averaged over magnetic domains. The plasma frequency is Drude's, unscreened. All electrons are taken to have one mean free path λ, which isn't calculated. Correlations that make electrons heavier are left out.", "These are the figures of the magnetic order that is given, and can change much with that order.", "The remaining notes are on the crystal's structure and ground state.", "r²SCAN puts the magnetic metals Cr, Fe and Co too low in energy beside many of their compounds, so one that has been made can seem unstable, most of all where that element is among its competing phases.", "r²SCAN can give a metal moments that are too large, or that the real one lacks, and can choose the wrong order."], "caution": "The crystal's structure or ground state is in some doubt; see the notes after the results.", "values": {"plasma_frequency_eV": 1.88, "rms_fermi_velocity_1e5_m_per_s": 2.09, "resistivity_times_mean_free_path_1e-16_ohm_m2": 32.2, "spin_polarisation_of_current_percent": 1}, "structure": {"cell": {"a": 10.241}, "sites": [["La", "24g", 0, 0.1939, 0.3125], ["Mg", "2a", 0, 0, 0], ["Co", "12e", 0.1101, 0, 0.5]], "relaxed_in": "r²SCAN", "starting_structure": "a calculated one from the Alexandria database"}, "ground_state": {"method": "r²SCAN", "program": "dft", "energy_above_hull_meV_per_atom": 52, "magnetic_order": "ferrimagnetic"}, "notes_on_the_results": {"notes": ["The mean plasma frequency is 1.34 eV for the majority spin and 1.33 eV for the minority spin, which add in squares. In these sums the two spins have 0.42 and 0.45 states per eV and atom, with root-mean-square velocities of 2.13 and 2.05 × 10⁵ m/s. With one relaxation time, the current's spin polarisation is 1%, in favour of the majority spin.", "The remaining notes are on the crystal's structure and ground state.", "A non-collinear magnetic order, of which none was calculated, is likely to be lower.", "In its magnetic order, a distortion strains the crystal by up to 0.2% and shifts atoms by up to 0.01 Å, which is averaged out in the structure that is given."]}, "run_times": {"this_property": ["r²SCAN single point with band energies, 49 runs (19 atoms, 6×6×6 k-mesh, spin-polarised): from 95 s (bands at 38 k-points) to 11 min (bands at 320 k-points) on 16 vCPUs, summing to 2.8 h.", "BoltzTraP2, band interpolation and Boltzmann transport, 5 runs (19 atoms): from 6 s (25 bands, 38 irreducible k-points) to 17 s (25 bands, 1,245 irreducible k-points) on 4 vCPUs (Intel Xeon), summing to 47 s.", "BoltzTraP2, band interpolation and Boltzmann transport, 2 runs (19 atoms, 25 bands): 79 s (3,736 irreducible k-points) and 5.8 min (9,335 irreducible k-points) on 32 vCPUs (AMD EPYC).", "Together these used 49 vCPU-hours."]}}